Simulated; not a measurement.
{"formula": "Sr3Pd4Ge4", "space_group": "Immm", "property": "optical response and colour of a metal", "method": {"name": "r²SCAN", "program": "dft", "known_error": "In our tests on 21 metals, its reflectance near 633 nm missed the measured one by 4 percentage points in the median, but by 19 to 28 in copper, TiN and AuAl₂, and in an earlier test by 38 in VN."}, "notes": ["The spectrum is that of independent particles, without local fields or spin–orbit coupling. The free electrons' damping isn't calculated, but taken as 0.1 eV. The transitions between bands are smeared by 0.1 eV, and their lifetimes, which would smooth peaks and dips, are left out.", "The lowest plasmon is taken as the first energy at which ε₁ rises through zero with an ε₂ under 2, or under 5 if that zero is sharp. The strongest peak of energy loss can lie far higher. Over 8 eV ε₁ often grazes zero, so the plasmon can be many eV wide, and another zero could have counted. Its energy hasn't been tested against measurement."], "values": {"unscreened_plasma_energy_of_free_electrons_eV": 3.88, "least_unscreened_plasma_energy_over_polarisations_eV": 2.48, "polarisation_of_plasmon_and_onset": "along a", "lowest_plasmon_eV": 12.81, "interband_onset_eV": null, "reflectance_percent": {"450 nm": 44, "550 nm": 55, "633 nm": 55, "650 nm": 55}, "permittivity_at_633_nm": {"ε1": -6.8, "ε2": 8.6}, "interband_ε2": {"0.5 eV": 48, "0.75 eV": 37, "1 eV": 29, "1.25 eV": 24, "1.5 eV": 19, "2 eV": 8.1, "3 eV": 6.9, "5 eV": 5.3}, "plasmonic_quality_−ε1/ε2_at_633_nm": 0.79, "colour_CIELAB": {"L*": 79, "a*": -3, "b*": 10, "C*": 11}, "sunlight_absorbed_by_an_opaque_piece_percent": 41, "daylight_through_a_10_nm_film_percent": 43, "width_of_hyperbolic_range_eV": 0.0, "absorption_of_a_small_sphere_in_water_um2_per_um3": {"400 to 700 nm": 30, "700 to 1350 nm": 9.2}, "mean_interband_ε2_from_800_to_2500_nm": 30}, "structure": {"cell": {"a": 4.376, "b": 4.457, "c": 24.86}, "sites": [["Sr", "2a", 0, 0, 0], ["Sr", "4j", 0.5, 0, 0.1464], ["Pd", "4i", 0, 0, 0.2485], ["Pd", "4j", 0.5, 0, 0.4004], ["Ge", "4i", 0, 0, 0.4508], ["Ge", "4j", 0.5, 0, 0.2993]], "relaxed_in": "r²SCAN", "starting_structure": "a calculated one from the Open Quantum Materials Database"}, "ground_state": {"method": "r²SCAN", "program": "dft", "energy_above_hull_meV_per_atom": 0, "magnetic_order": "none"}, "notes_on_the_results": {"notes": ["A reflectance is a flat surface's at normal incidence, and the colour is that of its mirror reflection in daylight. They and ε are means over polarisations. The film is free-standing, and the sunlight is AM1.5G. The sphere is far smaller than the wavelength, and a value for a range is a mean over photon energy.", "The crystal is so anisotropic that the film is calculated from the whole tensor of ε, and not from its mean. The film's value is the daylight that passes through flat grains which are much wider than the wavelength, averaged over all their orientations, for unpolarised light that falls face on. A single crystal 10 nm thick would pass 35 to 48%, depending on its orientation. A film whose grains are far smaller than its thickness would pass 44%, by Bruggeman's effective medium. We haven't tested either model of the grains against a measured film, and grains of a size between them can give a value outside both.", "The free electrons' plasma energy is 3.88 eV (4.8 along a, 4.0 along b and 2.5 along c). The plasmon is given for light polarised along a, where the crystal conducts best. That polarisation's ε₁ first rises through zero at 2.85 eV, but with an ε₂ of 5.0 that is too damped to count as a plasmon. With such a loss a zero counts only if its width is under a fifth of its energy, and this one's width is 0.99 eV. The lowest zero that is sharp, or has little loss, is the plasmon at 12.81 eV.", "Up to 8 eV, the mean ε₂ of the transitions between bands has a local peak of 7.1 at 3.1 eV. For light polarised along a, the ε₂ of the transitions between bands is already over 1 at 0.3 eV, the lowest energy that is looked at, so no onset is given. A clear window, in which it stays under 1 just above the plasmon, is looked for only where the plasmon lies under 5 eV.", "At 633 nm, by axis, ε is −7.2 + 12i along a, 4.5 + 4.8i along b and −18 + 9.5i along c. Depending on the polarisation, it reflects 61% along a, 24% along b and 81% along c, a contrast of 58 points by the unrounded values.", "Between 0.5 and 5 eV, a small sphere of it in water absorbs with its most prominent peak at 2.76 eV, where its cross-section for each volume is 52 μm² per μm³ and ε is −3.8 + 3.1i for the polarisation that absorbs most. By 5 eV that cross-section has risen further, to 63. The sphere's plasmon needs ε₁ near −3.5 and a small ε₂.", "From 1.58 eV to 3.32 eV, ε₁ is negative for one polarisation and positive for another, and that is the widest of several such stretches. But to count as hyperbolic it has to be larger in size than ε₂ in both, and no such range is 0.05 eV wide. Within that stretch it comes nearest at 2.60 eV, where ε is −2.8 + 5.8i along a, 6.7 + 7.1i along b and −5.7 + 3.3i along c."]}, "run_times": {"this_property": ["r²SCAN single point with independent-particle optics (11 atoms, 240 k-points, 187 bands, k·p interpolation between the k-points): 3.8 min on 4 vCPUs (AMD EPYC)."]}}